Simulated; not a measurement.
{"material": "P-6m2 MoP(10-11) on I4₁md NbAs(103)", "family": "joints between two conductors", "design": {"substrate": "NbAs", "film": "MoP", "fit": 1}, "method": "One abrupt interface between two stoichiometric slabs in vacuum, at 0 K, with the film strained to the substrate. Indices are on the axes of each space group's standard setting. Each crystal was relaxed beforehand in r²SCAN+rVV10 in VASP. The learned potential PET-MAD ranked its faces and endings, and with D3 chose the arrangement, and but for magnetic metals and some other magnets set the film's thinning and inner displacements and each slab's far face, which DFT holds as they are. r²SCAN+rVV10 in our DFT code (PAW, 480 eV, dipole correction) relaxed up to 6 Å on each side of the interface, and the same atoms of each slab alone, for up to three pairs of endings. The values are those of the pair with the highest work of separation less the cost of its two cuts, which is the potential's less what the bare slabs gain in DFT.", "check_against_measurements": {"summary": "The works were compared with published values for 30 pairs. The 6 pairs of solid elements, whose values rest on estimated surface energies, were 0.27 J/m² off (root mean square), but the 24 of a metal on a carbide, nitride or boride, mostly measured as liquid drops and then raised by 28% (the median by which the solid metals' calculated surface energies exceed their liquids' measured surface tensions), were 1.3 J/m² too high on average, and their differences hardly beat predicting none (1.15 against 1.26 J/m²). The work functions of 41 faces, nearly all of elements, were 0.31 eV off, and 0.11 eV too low on average. Works between other compounds, and the distance, are unchecked. About a fifth of the library was added after this comparison: most of its magnets, ordered alloys and semimetals, every crystal of over 24 atoms, and those with Pr, Nd or a noble gas.", "properties": {"work of separation": {"bar": "missed, with an error in a change of 1.18 J/m², against a bar of 0.45 and 1.44 for predicting no change", "least_change_taken_as_resolved": "1.45 J/m²"}, "contact potential": {"bar": "missed, with an error in a change of 0.41 eV, against a bar of 0.30 and 0.82 for predicting no change", "least_change_taken_as_resolved": "0.45 eV"}}}, "warnings": ["Nothing tests how far the two crystals would react in time, or whether this interface could be grown. Other faces, endings or oxygen contents can give very different values."], "substrate": {"formula": "NbAs", "space_group": "I4_1md", "lattice_lengths_A": [3.454, 3.454, 11.718], "face": "(103)", "cells_in_the_ending": 1, "outer_planes_before_relaxing": "As, NbAs at 0.7 Å, Nb at 1.3 Å, As at 2.6 Å", "on_the_relaxed_bare_face": "each element's outermost atom lies at a depth of 0.0 Å for As and 0.8 Å for Nb", "bare_work_function_eV": 4.91}, "film": {"formula": "MoP", "space_group": "P-6m2", "lattice_lengths_A": [3.229, 3.229, 3.18], "face": "(10-11)", "cells_in_the_ending": 1, "outer_planes_before_relaxing": "Mo, P at 0.4 Å, Mo at 2.1 Å, P at 2.5 Å", "on_the_relaxed_bare_face": "each element's outermost atom lies at a depth of 0.0 Å for P and 0.1 Å for Mo", "note": "The lattice lengths are the unstrained crystal's, and the bare levels the strained film's.", "bare_work_function_eV": 4.62}, "fit": "6 cells of MoP(10-11) on 3 of NbAs(103), with [1-210] along [3-3-1], in 81.0 Å² and 132 atoms; the film is strained by +3.5% and −4.6% in the plane and +0.5% along its normal", "values": {"work_of_separation_J_per_m2": 2.57, "shortest_distance_across_A": 2.48, "contact_potential_eV": -0.29}, "standard_errors": {}, "definitions": {"work_of_separation_J_per_m2": "The energy to part the interface into two relaxed slabs, with the film still strained.", "shortest_distance_across_A": "The shortest distance between an atom of the substrate and one of the film.", "contact_potential_eV": "The film's work function less the substrate's, on the bare faces that join."}, "search": ["the learned potential PET-MAD, with D3's dispersion, relaxed 32 placings, and has a work of separation of 2.74 J/m² for this one", "NbAs ends, before relaxing and in one cell of its face, in As, NbAs at 0.7 Å, Nb at 1.3 Å, As at 2.6 Å", "MoP ends, before relaxing and in one cell of its face, in Mo, P at 0.4 Å, Mo at 2.1 Å, P at 2.5 Å"], "other_endings": [], "bonding": "shortest distance across 2.48 Å (Mo–As, the film's atom first); contacts within 1.17 times their covalent radii and 0.7 Å of both atoms' shortest: Mo–As 12.3 per nm² at 2.48–3.09 Å, P–As 2.5 per nm² at 2.49–2.54 Å, P–Nb 3.7 per nm² at 2.53–3.16 Å, Mo–Nb 6.2 per nm² at 2.75–3.23 Å", "structure": {"cell_A": [[-5.18, -7.821, 0.0], [5.18, -7.821, 0.0], [0.0, 0.0, 38.4]], "symbols": "Nb Nb As As Nb Nb As As Nb Nb As As Nb Nb As As Nb Nb As As Nb Nb As As Nb Nb As As Nb Nb As As Nb Nb As As Nb Nb As As Nb Nb As As Nb Nb As As Nb Nb As As Nb Nb As As Nb Nb As As P Mo P Mo P Mo P Mo P Mo P Mo P Mo P Mo P Mo P Mo P Mo P Mo P Mo P Mo P Mo P Mo P Mo P Mo P Mo P Mo P Mo P Mo P Mo P Mo P Mo P Mo P Mo P Mo P Mo P Mo P Mo P Mo P Mo P Mo P Mo P Mo", "substrate_atoms": 60, "positions_from_the_learned_potential_A": [[0.0, -3.26, 7.53], [-1.73, -7.58, 7.82], [-1.73, -5.16, 7.22], [3.45, -9.36, 8.25], [0.0, -5.38, 9.4], [-0.0, -2.12, 10.19], [-1.73, -7.26, 10.27], [-1.73, -4.0, 10.86], [0.0, -7.74, 12.16], [0.0, -4.4, 12.8], [0.0, -1.78, 12.81], [-1.73, -6.26, 13.46], [3.45, -10.02, 14.73], [-0.01, -6.69, 15.44], [0.0, -4.08, 15.32], [0.0, -0.72, 16.01], [-1.69, -4.54, 17.2], [3.47, -8.9, 17.98], [-0.07, -6.43, 18.14], [-0.03, -3.01, 18.33], [-1.73, -11.08, 7.53], [1.73, -7.58, 7.82], [1.73, -5.16, 7.22], [-3.45, -9.36, 8.25], [3.45, -5.38, 9.4], [-1.73, -9.94, 10.19], [1.72, -7.26, 10.27], [1.73, -4.0, 10.86], [3.45, -7.74, 12.16], [-1.73, -12.22, 12.8], [-1.73, -9.6, 12.81], [1.73, -6.26, 13.46], [-3.45, -10.03, 14.73], [3.45, -6.69, 15.4], [-1.7, -11.9, 15.38], [-1.72, -8.56, 16.03], [1.67, -4.55, 17.22], [-3.46, -8.98, 17.95], [3.4, -6.32, 17.95], [-1.81, -10.86, 18.48], [1.73, -11.08, 7.53], [-0.0, -15.4, 7.82], [-0.0, -12.98, 7.22], [0.0, -9.36, 8.25], [-3.45, -5.38, 9.4], [1.73, -9.94, 10.19], [-0.0, -15.08, 10.27], [-0.0, -11.82, 10.86], [-3.45, -7.74, 12.16], [1.73, -12.22, 12.8], [1.73, -9.6, 12.81], [0.0, -14.08, 13.46], [0.0, -10.03, 14.74], [-3.44, -6.7, 15.39], [1.7, -11.91, 15.37], [1.72, -8.56, 16.07], [0.04, -12.39, 17.34], [-0.05, -9.04, 18.03], [-3.34, -6.38, 18.0], [1.81, -10.8, 18.45], [2.73, -5.69, 31.18], [0.78, -4.12, 30.67], [0.44, -5.82, 29.02], [2.82, -5.66, 28.68], [2.44, -7.32, 26.93], [0.49, -5.83, 26.58], [1.83, -4.9, 24.83], [2.46, -7.3, 24.51], [-0.53, -5.07, 22.68], [1.85, -4.91, 22.42], [1.49, -6.57, 20.59], [2.13, -9.01, 20.41], [0.14, -1.78, 31.18], [3.38, -8.03, 30.67], [3.03, -9.74, 29.02], [0.23, -1.75, 28.68], [-0.15, -3.41, 26.93], [3.08, -9.74, 26.58], [4.43, -8.81, 24.82], [-0.12, -3.41, 24.49], [2.1, -8.96, 22.76], [4.48, -8.76, 22.39], [-1.08, -2.57, 20.64], [-0.38, -4.97, 20.24], [-0.72, -10.9, 31.18], [-2.67, -9.34, 30.67], [-3.01, -11.04, 29.02], [-0.63, -10.87, 28.68], [-1.02, -12.53, 26.93], [-2.97, -11.04, 26.58], [-1.62, -10.1, 24.82], [-0.99, -12.51, 24.49], [1.24, -2.46, 22.78], [-1.57, -10.1, 22.39], [-1.91, -11.9, 20.71], [3.88, -6.47, 20.41], [-3.31, -6.99, 31.18], [-0.08, -13.25, 30.67], [-0.42, -14.95, 29.02], [-3.22, -6.96, 28.68], [-3.61, -8.62, 26.93], [-0.38, -14.95, 26.58], [0.97, -14.01, 24.8], [-3.57, -8.59, 24.48], [3.82, -6.38, 22.77], [0.99, -13.99, 22.35], [-4.55, -7.94, 20.34], [1.36, -2.51, 20.44], [1.01, -8.29, 31.18], [-0.94, -6.73, 30.67], [-1.29, -8.43, 29.02], [1.1, -8.26, 28.68], [0.71, -9.93, 26.93], [-1.24, -8.43, 26.58], [0.09, -7.5, 24.81], [0.75, -9.91, 24.5], [-2.27, -7.67, 22.64], [0.12, -7.47, 22.37], [-0.27, -9.09, 20.54], [0.41, -11.52, 20.38], [-1.58, -4.38, 31.18], [1.65, -10.64, 30.67], [1.3, -12.34, 29.02], [-1.49, -4.35, 28.68], [-1.88, -6.02, 26.93], [1.35, -12.34, 26.58], [2.7, -11.42, 24.81], [-1.85, -6.01, 24.46], [0.38, -11.59, 22.75], [2.73, -11.38, 22.38], [-2.83, -5.2, 20.53], [-2.21, -7.55, 20.2]], "relaxed_positions_A": [[0.0, -3.26, 7.53], [-1.73, -7.58, 7.82], [-1.73, -5.16, 7.22], [3.45, -9.36, 8.25], [0.0, -5.38, 9.4], [-0.0, -2.12, 10.19], [-1.73, -7.26, 10.27], [-1.73, -4.0, 10.86], [0.0, -7.74, 12.16], [0.0, -4.4, 12.8], [0.0, -1.78, 12.81], [-1.73, -6.26, 13.46], [3.44, -10.01, 14.74], [-0.01, -6.67, 15.44], [-0.01, -4.07, 15.33], [-0.02, -0.68, 16.03], [-1.7, -4.53, 17.23], [3.43, -8.85, 17.99], [-0.11, -6.39, 18.16], [-0.05, -2.95, 18.35], [-1.73, -11.08, 7.53], [1.73, -7.58, 7.82], [1.73, -5.16, 7.22], [-3.45, -9.36, 8.25], [3.45, -5.38, 9.4], [-1.73, -9.94, 10.19], [1.72, -7.26, 10.27], [1.73, -4.0, 10.86], [3.45, -7.74, 12.16], [-1.73, -12.22, 12.8], [-1.73, -9.6, 12.81], [1.73, -6.26, 13.46], [-3.45, -10.01, 14.74], [3.43, -6.67, 15.41], [-1.72, -11.89, 15.41], [-1.72, -8.54, 16.06], [1.64, -4.51, 17.26], [-3.48, -8.94, 17.98], [3.38, -6.26, 17.99], [-1.82, -10.8, 18.47], [1.73, -11.08, 7.53], [-0.0, -15.4, 7.82], [-0.0, -12.98, 7.22], [0.0, -9.36, 8.25], [-3.45, -5.38, 9.4], [1.73, -9.94, 10.19], [-0.0, -15.08, 10.27], [-0.0, -11.82, 10.86], [-3.45, -7.74, 12.16], [1.73, -12.22, 12.8], [1.73, -9.6, 12.81], [0.0, -14.08, 13.46], [-0.01, -10.02, 14.76], [-3.43, -6.68, 15.41], [1.7, -11.89, 15.39], [1.7, -8.53, 16.07], [0.02, -12.34, 17.37], [-0.04, -9.01, 18.07], [-3.4, -6.34, 18.01], [1.8, -10.75, 18.45], [2.83, -5.75, 31.23], [0.88, -4.18, 30.73], [0.54, -5.88, 29.07], [2.92, -5.72, 28.73], [2.53, -7.38, 26.98], [0.58, -5.89, 26.63], [1.89, -4.93, 24.87], [2.55, -7.33, 24.55], [-0.48, -5.06, 22.73], [1.91, -4.91, 22.45], [1.54, -6.55, 20.63], [2.17, -8.99, 20.43], [0.24, -1.83, 31.23], [3.47, -8.09, 30.73], [3.13, -9.79, 29.07], [0.33, -1.8, 28.73], [-0.06, -3.47, 26.98], [3.17, -9.8, 26.63], [4.5, -8.85, 24.85], [-0.05, -3.43, 24.54], [2.14, -8.95, 22.81], [4.54, -8.74, 22.41], [-1.03, -2.56, 20.66], [-0.36, -4.92, 20.29], [-0.62, -10.96, 31.23], [-2.57, -9.4, 30.73], [-2.92, -11.1, 29.07], [-0.54, -10.93, 28.73], [-0.92, -12.59, 26.98], [-2.87, -11.1, 26.63], [-1.55, -10.13, 24.86], [-0.91, -12.54, 24.54], [1.28, -2.46, 22.82], [-1.53, -10.1, 22.42], [-1.88, -11.88, 20.72], [3.94, -6.47, 20.4], [-3.22, -7.05, 31.23], [0.02, -13.31, 30.73], [-0.33, -15.01, 29.07], [-3.13, -7.02, 28.73], [-3.51, -8.68, 26.98], [-0.28, -15.01, 26.63], [1.04, -14.05, 24.82], [-3.48, -8.61, 24.53], [3.87, -6.38, 22.79], [1.04, -13.97, 22.37], [-4.49, -7.95, 20.37], [1.42, -2.5, 20.45], [1.1, -8.35, 31.23], [-0.85, -6.79, 30.73], [-1.19, -8.49, 29.07], [1.19, -8.32, 28.73], [0.81, -9.99, 26.98], [-1.14, -8.49, 26.63], [0.16, -7.54, 24.85], [0.83, -9.94, 24.55], [-2.22, -7.66, 22.66], [0.17, -7.46, 22.41], [-0.26, -9.05, 20.59], [0.43, -11.45, 20.4], [-1.49, -4.44, 31.23], [1.74, -10.7, 30.73], [1.4, -12.4, 29.07], [-1.4, -4.41, 28.73], [-1.78, -6.08, 26.98], [1.45, -12.4, 26.63], [2.77, -11.46, 24.85], [-1.77, -6.04, 24.52], [0.43, -11.59, 22.79], [2.79, -11.37, 22.42], [-2.79, -5.13, 20.54], [-2.16, -7.48, 20.21]], "largest_force_eV_per_A": 0.029}, "run_times": ["structure search with the learned potential PET-MAD and D3 (132 atoms): 185 s on 16 vCPUs (AMD EPYC).", "r²SCAN+rVV10 relaxation of a slab in our DFT code, 3 runs (60 to 132 atoms): 65 to 174 s each on 16 vCPUs (AMD EPYC).", "r²SCAN+rVV10 single point of a slab in our DFT code, 3 runs (60 to 132 atoms): 33 to 228 s each on 16 vCPUs (AMD EPYC)."]}